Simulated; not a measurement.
{"formula": "LaTe", "space_group": "Fm-3m", "property": "relaxed structure and ground state", "method": {"name": "SCAN", "program": "VASP 6.6.1", "in_general": "The crystal is relaxed with density functional theory in VASP, a plane-wave PAW code, using SCAN, a meta-GGA functional, with spin. DFT starts from a learned potential's guess (PET-MAD or PET-OMat) where that lies near the starting structure, and from the starting structure too where the guess goes far. A few collinear magnetic orders are tried wherever a moment survives, and the relaxation keeps the starting symmetry unless such an order lowers it. All this is at 0 K, for perfectly ordered crystals, without zero-point energy, spin–orbit coupling, a Hubbard U or long-range dispersion forces. VASP gives the energies, forces and stresses, and our own optimiser moves the atoms and the cell, with the stress corrected for the finite cutoff."}, "values": {"volume_Å3_per_atom": 34.03, "density_g_per_cm3": 6.5, "formation_energy_eV_per_atom": -1.747, "band_gap_eV": 0.0, "magnetic_order": "none"}, "structure": {"cell": {"a": 6.481}, "sites": [["La", "4a", 0, 0, 0], ["Te", "4b", 0.5, 0.5, 0.5]], "relaxed_in": "SCAN", "starting_structure": "a measured one from the Crystallography Open Database", "before_relaxation": {"space_group": "Fm-3m", "cell": {"a": 6.436}, "sites": [["La", "4a", 0, 0, 0], ["Te", "4b", 0.5, 0.5, 0.5]]}}, "measured": ["Measured at an unlisted temperature: a = 6.436 Å (Ramsey et al., Inorganic Chemistry 4, 1154, 1965; COD 4344351). The relaxed volume is 2.1% larger."], "notes_on_the_results": {"notes": ["Relaxed LaTe: space group Fm-3m, 2 atoms in the primitive cell, 34.03 Å³ per atom, 6.50 g/cm³", "Neighbours: La has 6 Te at 3.24 Å [LaTe₆ octahedron]. Te has 6 La at 3.24 Å.", "Formation energy: −1.747 eV per atom, from double hcp La (space group P6_3/mmc) and trigonal Te (space group P3_121).", "Magnetism: no moments. No lower state came from starting with parallel spins.", "Band gap (SCAN): none, so it is a metal. The density of states at the Fermi level, averaged over about 0.1 eV, is 0.70 per eV per atom."]}, "run_times": {"this_calculation": ["VASP, SCAN single point, 3 runs (2 atoms, light settings): from 31 s (9×9×9 k-mesh) to 46 s (9×9×9 k-mesh, spin-polarised) on 4 vCPUs, summing to 1.9 min.", "The learned potential PET-OMat, finite-difference Hessian to precondition DFT's relaxation, 2 runs (2 atoms): 11 to 12 s each on 4 vCPUs (AMD EPYC).", "VASP, SCAN relaxation, 2 runs (2 atoms, 3 steps): 64 s (9×9×9 k-mesh) and 1.7 min (12×12×12 k-mesh) on 4 vCPUs (Intel Xeon).", "VASP, SCAN single point with band energies (2 atoms, 9×9×9 k-mesh, bands at 72 k-points): 73 s on 4 vCPUs (AMD EPYC).", "Together these used 25 vCPU-minutes."]}}